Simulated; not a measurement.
{"material": "amorphous Zr₀.₉Y₀.₁O₁.₉₅ on Si", "family": "amorphous insulators on silicon, germanium and other cubic channels", "design": {"channel": "Si", "host": "Zr", "guest": "Y", "share": 0.1, "nitrogen": 0}, "what": "one cell of amorphous Zr₀.₉Y₀.₁O₁.₉₅", "formula": "Y4Zr31O68", "method": "Quenched from the melt with the learned potential PET-MAD, which also gave the vibrations, and relaxed with its cell in r²SCAN (our DFT code). The gap with vibrations is from one snapshot, so its difference from the gap at rest is noisy. A gap is at Γ. It passes over one filled level for every 20 anions, and up to as many empty ones that are spread over fewer than ten atoms. The optical permittivity is from r²SCAN in VASP.", "check_against_measurements": {"summary": "This method failed its check, against internal photoemission from one group on 12 channels and photoemission from seven groups on silicon. Between channels, a change in the insulator's conduction edge over the channel's valence edge was 0.68 eV off (root mean square), where 0.5 was allowed and predicting no change gives 0.70. A change of insulator was 0.69 eV off for electrons, against 0.64, and 0.87 for holes, against 0.92. Without silica, both were about twice as far off as predicting no change. Against internal photoemission, the conduction edges of insulators other than silica lay 0.5 eV too low on silicon, on average, and 0.5 eV too high on germanium. Barriers for holes were 0.7 eV too high on average, and Al₂O₃'s and HfO₂'s on silicon 0.9 to 2.3 eV too high. Nine of the alloy channels weren't compared, SiGe among them. The channel's gap, which the barrier for electrons subtracts, is unchecked, as are the density, the permittivity and the bonds.", "properties": {}}, "caveats": ["By our own rule, a cell is partly crystallised if its cations' strongest Bragg peak is over half a perfect crystal's. Glassy ones have 0.15 to 0.4 of it, and some lie between.", "The hybrid's gaps of these glasses can miss those of real films by about 2 eV either way. Silica's is 9.9 eV against a measured 8.9 (Afanas'ev and Stesmans, 2000)."], "quench_ps": 13.8, "partly_crystallised": false, "density_g_cm3": 5.067, "optical_permittivity_zz": 4.257, "gap_ev": {"r2scan": 4.314, "hse06": 5.389, "dielectric_dependent_pbe0": 6.013, "dielectric_dependent_pbe0_with_vibrations": 5.726}, "cations": {"Y": {"anions_around": 6.0, "median_bond_angstrom": 2.262}, "Zr": {"anions_around": 6.355, "median_bond_angstrom": 2.118}}, "largest_force_left_ev_angstrom": 0.014, "structure_from_learned_potential": {"lattice_angstrom": [[11.233, 0.0, 0.0], [0.0, 11.233, 0.0], [0.0, 0.0, 11.233]], "sites_fractional": [["Y", 0.9417, 0.2713, 0.0936], ["O", 0.5994, 0.8492, 0.2128], ["Zr", 0.9134, 0.9391, 0.9672], ["Zr", 0.4193, 0.8649, 0.6602], ["Zr", 0.7307, 0.4239, 0.9534], ["Zr", 0.1307, 0.8669, 0.148], ["O", 0.3577, 0.9088, 0.8148], ["O", 0.2161, 0.2474, 0.2234], ["O", 0.9221, 0.7541, 0.6377], ["O", 0.8972, 0.5116, 0.5953], ["O", 0.6891, 0.7141, 0.7271], ["O", 0.4013, 0.5617, 0.5284], ["Zr", 0.0884, 0.1897, 0.348], ["O", 0.8506, 0.1019, 0.9996], ["Zr", 0.6121, 0.1405, 0.6488], ["O", 0.455, 0.181, 0.7228], ["O", 0.6407, 0.116, 0.4762], ["Zr", 0.7734, 0.9309, 0.2124], ["O", 0.1819, 0.1602, 0.6968], ["Zr", 0.4165, 0.8414, 0.2096], ["Y", 0.52, 0.1584, 0.2887], ["Zr", 0.2902, 0.6471, 0.4104], ["O", 0.0979, 0.9448, 0.9757], ["O", 0.6478, 0.5315, 0.4506], ["O", 0.118, 0.8981, 0.7322], ["O", 0.1882, 0.1139, 0.4799], ["Zr", 0.8175, 0.1842, 0.8346], ["O", 0.7034, 0.0911, 0.2538], ["O", 0.3194, 0.3696, 0.5973], ["O", 0.7533, 0.8625, 0.043], ["O", 0.1825, 0.4105, 0.8183], ["Zr", 0.4654, 0.5018, 0.1588], ["O", 0.9827, 0.1245, 0.7869], ["O", 0.3596, 0.4939, 0.314], ["Zr", 0.136, 0.2397, 0.8514], ["Zr", 0.1067, 0.7556, 0.6158], ["O", 0.4496, 0.6792, 0.1289], ["O", 0.7149, 0.4858, 0.7566], ["O", 0.4071, 0.2361, 0.4306], ["Zr", 0.7351, 0.4434, 0.2874], ["Zr", 0.3271, 0.1904, 0.5923], ["O", 0.8599, 0.8495, 0.8302], ["Zr", 0.8919, 0.8338, 0.4561], ["O", 0.077, 0.9139, 0.506], ["O", 0.7136, 0.0482, 0.7773], ["Zr", 0.1922, 0.4304, 0.2203], ["O", 0.1501, 0.5809, 0.3125], ["O", 0.5327, 0.7422, 0.928], ["O", 0.1003, 0.1889, 0.0204], ["O", 0.3035, 0.9349, 0.0866], ["Zr", 0.4658, 0.4067, 0.4584], ["Zr", 0.268, 0.1261, 0.0907], ["O", 0.4349, 0.6867, 0.7049], ["O", 0.199, 0.6772, 0.7785], ["O", 0.953, 0.887, 0.1427], ["O", 0.7225, 0.606, 0.9513], ["O", 0.6431, 0.5941, 0.2147], ["Zr", 0.8521, 0.6236, 0.7477], ["O", 0.8899, 0.3357, 0.9088], ["O", 0.7779, 0.3832, 0.1233], ["O", 0.9653, 0.5939, 0.8688], ["Zr", 0.6371, 0.7043, 0.3801], ["Zr", 0.7412, 0.4044, 0.5854], ["O", 0.4387, 0.4726, 0.8023], ["O", 0.9296, 0.1964, 0.2706], ["O", 0.8835, 0.9802, 0.3524], ["O", 0.3653, 0.0063, 0.5562], ["O", 0.2485, 0.8034, 0.29], ["O", 0.2779, 0.7963, 0.5322], ["Zr", 0.6394, 0.7228, 0.0631], ["O", 0.7933, 0.7737, 0.3056], ["Zr", 0.811, 0.138, 0.4151], ["Y", 0.4602, 0.2947, 0.9063], ["O", 0.7173, 0.7983, 0.5123], ["Zr", 0.0434, 0.0568, 0.6207], ["O", 0.4326, 0.1877, 0.1084], ["Zr", 0.5624, 0.6161, 0.8103], ["O", 0.4015, 0.995, 0.3099], ["O", 0.8616, 0.9832, 0.5846], ["O", 0.575, 0.3366, 0.5836], ["Zr", 0.2554, 0.9537, 0.4187], ["O", 0.1529, 0.023, 0.2571], ["O", 0.2948, 0.1884, 0.9174], ["Zr", 0.7482, 0.8848, 0.6913], ["O", 0.1712, 0.5838, 0.558], ["O", 0.0944, 0.3691, 0.3791], ["O", 0.5755, 0.9428, 0.6489], ["O", 0.7764, 0.3234, 0.4203], ["O", 0.0216, 0.7101, 0.4431], ["O", 0.5544, 0.3698, 0.2848], ["O", 0.3076, 0.4632, 0.08], ["Y", 0.1296, 0.5491, 0.9515], ["O", 0.1722, 0.7298, 0.0296], ["O", 0.9726, 0.1725, 0.5009], ["Zr", 0.3087, 0.5283, 0.6888], ["O", 0.0617, 0.4361, 0.1006], ["O", 0.7746, 0.2419, 0.6588], ["O", 0.5543, 0.4416, 0.0139], ["Zr", 0.0148, 0.5266, 0.4394], ["O", 0.6556, 0.2718, 0.882], ["O", 0.8816, 0.5302, 0.329], ["Zr", 0.2116, 0.8386, 0.8774], ["O", 0.4596, 0.7387, 0.3708]]}, "structure_after_r2scan": {"lattice_angstrom": [[11.405, -0.138, -0.056], [-0.138, 11.08, 0.279], [-0.056, 0.279, 11.087]], "sites_fractional": [["Y", 0.9427, 0.2733, 0.095], ["O", 0.6005, 0.8641, 0.1967], ["Zr", 0.9194, 0.9396, 0.9509], ["Zr", 0.4186, 0.8582, 0.6576], ["Zr", 0.733, 0.4251, 0.9534], ["Zr", 0.1301, 0.8633, 0.1443], ["O", 0.356, 0.9067, 0.8078], ["O", 0.2231, 0.2511, 0.2355], ["O", 0.9208, 0.7511, 0.6329], ["O", 0.9018, 0.5095, 0.592], ["O", 0.6769, 0.7118, 0.719], ["O", 0.4037, 0.5616, 0.5296], ["Zr", 0.0867, 0.1901, 0.3525], ["O", 0.846, 0.0916, 0.0166], ["Zr", 0.6087, 0.144, 0.6501], ["O", 0.4539, 0.1735, 0.7283], ["O", 0.6422, 0.1184, 0.479], ["Zr", 0.7804, 0.9511, 0.1947], ["O", 0.1725, 0.1528, 0.7037], ["Zr", 0.4203, 0.848, 0.2036], ["Y", 0.5257, 0.1631, 0.2955], ["Zr", 0.2927, 0.6482, 0.4093], ["O", 0.1002, 0.9407, 0.9664], ["O", 0.6549, 0.5371, 0.4495], ["O", 0.1118, 0.8903, 0.7301], ["O", 0.1869, 0.1101, 0.4845], ["Zr", 0.81, 0.1807, 0.8431], ["O", 0.7052, 0.1002, 0.2553], ["O", 0.3199, 0.3632, 0.5968], ["O", 0.7598, 0.865, 0.0328], ["O", 0.1822, 0.4056, 0.8184], ["Zr", 0.4657, 0.5039, 0.1546], ["O", 0.9688, 0.0967, 0.8037], ["O", 0.3623, 0.4972, 0.3137], ["Zr", 0.1376, 0.2313, 0.8587], ["Zr", 0.1025, 0.7486, 0.612], ["O", 0.4484, 0.6847, 0.1315], ["O", 0.7181, 0.4863, 0.7604], ["O", 0.413, 0.2328, 0.4404], ["Zr", 0.7377, 0.448, 0.2861], ["Zr", 0.3228, 0.1821, 0.5991], ["O", 0.8549, 0.8325, 0.8252], ["Zr", 0.8915, 0.8347, 0.4489], ["O", 0.0713, 0.913, 0.5042], ["O", 0.7122, 0.0414, 0.7799], ["Zr", 0.197, 0.4346, 0.2253], ["O", 0.1536, 0.5848, 0.3113], ["O", 0.5346, 0.7384, 0.9239], ["O", 0.1005, 0.1847, 0.0323], ["O", 0.3, 0.9386, 0.0828], ["Zr", 0.4665, 0.4065, 0.4634], ["Zr", 0.2707, 0.1285, 0.1073], ["O", 0.4263, 0.6783, 0.7118], ["O", 0.1975, 0.6721, 0.7798], ["O", 0.9575, 0.889, 0.1337], ["O", 0.7299, 0.613, 0.9456], ["O", 0.644, 0.5996, 0.2103], ["Zr", 0.8464, 0.6373, 0.7647], ["O", 0.886, 0.3328, 0.909], ["O", 0.7802, 0.3835, 0.1255], ["O", 0.9646, 0.5862, 0.8748], ["Zr", 0.6381, 0.7124, 0.3743], ["Zr", 0.7464, 0.4126, 0.5865], ["O", 0.4375, 0.4588, 0.7986], ["O", 0.9292, 0.208, 0.2768], ["O", 0.8873, 0.988, 0.3428], ["O", 0.3674, 0.0052, 0.5508], ["O", 0.2523, 0.806, 0.2886], ["O", 0.2743, 0.7953, 0.5308], ["Zr", 0.6448, 0.7292, 0.0586], ["O", 0.7909, 0.7837, 0.2963], ["Zr", 0.8131, 0.1372, 0.4197], ["Y", 0.463, 0.2856, 0.9108], ["O", 0.7165, 0.8048, 0.5053], ["Zr", 0.0379, 0.0469, 0.6268], ["O", 0.4349, 0.1994, 0.1109], ["Zr", 0.5588, 0.6066, 0.8154], ["O", 0.3955, 0.006, 0.299], ["O", 0.8571, 0.985, 0.5762], ["O", 0.5789, 0.3377, 0.589], ["Zr", 0.2551, 0.9555, 0.4136], ["O", 0.1527, 0.0237, 0.2551], ["O", 0.2926, 0.1849, 0.9245], ["Zr", 0.7389, 0.8842, 0.6839], ["O", 0.1718, 0.5803, 0.5561], ["O", 0.0975, 0.3692, 0.3829], ["O", 0.572, 0.9427, 0.6477], ["O", 0.7762, 0.3256, 0.4246], ["O", 0.0186, 0.7098, 0.438], ["O", 0.5543, 0.375, 0.286], ["O", 0.3085, 0.4681, 0.0784], ["Y", 0.1322, 0.5459, 0.9492], ["O", 0.1707, 0.7256, 0.0315], ["O", 0.9748, 0.1737, 0.5062], ["Zr", 0.3061, 0.521, 0.6906], ["O", 0.0662, 0.4325, 0.1046], ["O", 0.7735, 0.2438, 0.6666], ["O", 0.5559, 0.4574, 0.0017], ["Zr", 0.0139, 0.5241, 0.4382], ["O", 0.6559, 0.2653, 0.8956], ["O", 0.8866, 0.5319, 0.3193], ["Zr", 0.2116, 0.8354, 0.8751], ["O", 0.463, 0.7498, 0.3703]]}, "run_times": ["r²SCAN and HSE06 on the channel's crystal in our DFT code (8 atoms): 26 s on 16 vCPUs (Intel Xeon).", "melt, quench and vibrations of the glass with PET-MAD, 6 runs (103 atoms): 875 to 2,463 s each on 4 vCPUs (AMD EPYC, Intel Xeon).", "r²SCAN relaxation of the glass in our DFT code, 6 runs (103 atoms): 186 to 377 s each on 16 vCPUs (AMD EPYC).", "levels of the glass in our DFT code, once with HSE06 and twice with dielectric-dependent PBE0, 6 runs (103 atoms): 260 to 349 s each on 16 vCPUs (AMD EPYC, Intel Xeon).", "melt and quench of the insulator on the channel with PET-MAD, 10 runs (216 atoms): 528 to 1,448 s each on 16 vCPUs (AMD EPYC, Intel Xeon).", "r²SCAN relaxation of the stack in our DFT code, 10 runs (216 atoms): 92 to 184 s each on 16 vCPUs (AMD EPYC, Intel Xeon)."]}